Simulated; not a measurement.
{"formula": "Na2PuBr2Cl4", "space_group": "C2/m", "property": "magnetic ground state among collinear orders", "method": {"name": "r²SCAN+rVV10", "program": "dft", "known_error": "On compounds of Ce, Yb and the actinides in our tests, it told rightly whether a magnet has a net moment or is an antiferromagnet in 29 of 41, and gave moments to 30 of 43 that have no magnetic order."}, "notes": ["The moments are spins alone, and a site's is that within a sphere whose radius is about 0.4 of its atom's shortest bond.", "The values with spin–orbit coupling rest on a further run, with no atom moved and the spins started along c. All the others leave it out. A small change in an actinide's spin doesn't show that the coupling matters little.", "A partly filled 5f shell has several states in r²SCAN, and a calculation can end in one that is up to 0.1 eV per atom above the lowest, with another gap and another ranking of the magnetic orders.", "The moments on plutonium are the spins alone, without the orbital moment, which opposes the spin and is usually as large or larger. The real moments on plutonium, and their order, may be quite different, or they may vanish.", "r²SCAN puts the filled 5f levels of plutonium too high and the empty ones too low, so the real gap may be much wider than r²SCAN's, as it was by 1.5 to 2 eV in our tests of three dioxides."], "caution": "Some of these results are doubtful; see the notes after them.", "structure": {"cell": {"a": 12.04, "b": 7.289, "c": 6.74, "beta": 119.7}, "sites": [["Na", "4i", 0.2486, 0, 0.659], ["Pu", "2a", 0, 0, 0], ["Br", "4i", 0.2489, 0, 0.0899], ["Cl", "8j", 0.0738, 0.2442, 0.3238]], "relaxed_in": "r²SCAN+rVV10", "starting_structure": "a calculated one, made by putting other elements into a structure from the Materials Project or the Crystallography Open Database and relaxing it with the learned potential PET-OMat"}, "values": {"magnetic_order": "ferromagnetic", "kind_of_order_is_decided_in_this_method": false, "net_moment_μB_per_formula_unit": 4.0, "magnetisation_T": 0.18, "site_moments_μB": {"Pu": 3.89, "Br": -0.03}, "with_spin_orbit": {"sizes_of_spin_moments_μB": {"Pu": 3.69}, "net_spin_moment_μB_per_formula_unit": 3.86}, "without_it_on_the_same_k_points": {"sizes_of_spin_moments_μB": {"Pu": 3.89}, "net_spin_moment_μB_per_formula_unit": 4.0}, "list_of_orders": [{"order": "spins opposed in none of the Pu–Pu pairs at 6.74 Å and half at 7.04 Å", "energy_meV_per_magnetic_atom": -0.1}, {"order": "spins opposed in all of the Pu–Pu pairs at 6.74 Å and all at 7.04 Å", "energy_meV_per_magnetic_atom": -0.1}, {"order": "spins opposed in all of the Pu–Pu pairs at 6.74 Å and half at 7.04 Å", "energy_meV_per_magnetic_atom": -0.1}, {"order": "parallel spins", "energy_meV_per_magnetic_atom": 0}]}, "ground_state": {"method": "r²SCAN+rVV10", "program": "dft", "energy_above_hull_meV_per_atom": 27}, "notes_on_the_results": {"notes": ["By their coarse meshes of k-points, the list's energies can be several meV off.", "The lowest orders that were compared lie within 1 meV per magnetic atom of each other, so in this method the crystal would order only below about 10 K, if at all, unless other pairs of spins couple more strongly.", "The magnetic order is undecided, since the lowest states are too close to rank with confidence. One of them has opposed spins and no net moment, and the values are for another.", "This is the lowest state found from ten collinear starts. The list's distances and energies, per Pu, are from rougher runs with fewer k-points, on the structure relaxed from parallel spins. With the full k-points, and relaxed only where that promised a gain, the best other state lies 0.3 meV per Pu higher. The gap depends on the order: in r²SCAN+rVV10 and on the same k-points, another state, with opposed spins and no net moment, has a gap that is 0.13 eV wider. The list leaves out further states, from +0.4 up."]}}